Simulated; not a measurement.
{"material": "amorphous AlPO₄ on SiGe₃", "family": "amorphous insulators on silicon, germanium and other cubic channels", "design": {"channel": "SiGe3", "host": "Al", "guest": "P", "share": 0.5, "nitrogen": 0}, "what": "one periodic stack of amorphous AlPO₄ and SiGe₃(001), with two interfaces", "formula": "Al23Ge64O108P23Si24", "method": "A stack is periodic, with two abrupt interfaces on SiGe₃(001), and has no native oxide, interlayer, hydrogen or fixed charge. The insulator has just enough extra anions to take the electrons of the faces' cut bonds. The channel is an unstrained, ordered cell of eight atoms, and not a random alloy. The insulator was melted and quenched between the faces by the learned potential PET-MAD, with every mass set to 25 u, under restraints that keep the channel whole, its back bonds free of anions, the anions apart and the film unpolarised. Then r²SCAN relaxed it for up to about eight steps at one k-point, with the channel's inner planes held, and lined up the two sides by the potentials at their atoms. The insulator's edges are medians over 6 cells of the glass alone, which PET-MAD quenched and r²SCAN relaxed. They are from PBE0 with 1/ε∞ of exact exchange, in one snapshot of PET-MAD's zero-point and 300 K vibrations. The channel's edges are HSE06's at r²SCAN's lattice, with the valence edge raised as spin–orbit coupling raises r²SCAN's. The code is our DFT code, but for the channel's lattice and spin–orbit shift and the glass's ε∞, which are VASP's.", "check_against_measurements": {"summary": "This method failed its check, against internal photoemission from one group on 12 channels and photoemission from seven groups on silicon. Between channels, a change in the insulator's conduction edge over the channel's valence edge was 0.68 eV off (root mean square), where 0.5 was allowed and predicting no change gives 0.70. A change of insulator was 0.69 eV off for electrons, against 0.64, and 0.87 for holes, against 0.92. Without silica, both were about twice as far off as predicting no change. Against internal photoemission, the conduction edges of insulators other than silica lay 0.5 eV too low on silicon, on average, and 0.5 eV too high on germanium. Barriers for holes were 0.7 eV too high on average, and Al₂O₃'s and HfO₂'s on silicon 0.9 to 2.3 eV too high. Nine of the alloy channels weren't compared, SiGe among them. The channel's gap, which the barrier for electrons subtracts, is unchecked, as are the density, the permittivity and the bonds.", "properties": {}}, "caveats": ["The potential feels no long-range field, and it sets where the ions near the interface end up, and so the interface's dipole. Melting eight pairs again in r²SCAN moved their mean barriers by up to 0.7 eV, and the standard errors leave that out.", "A stack has a gap if r²SCAN gives it over 0.3 eV at its one k-point. The others are averaged in, and the mean is unsound if they are the majority.", "By our own rule, a cell is partly crystallised if its cations' strongest Bragg peak is over half a perfect crystal's. Glassy ones have 0.15 to 0.4 of it, and some lie between.", "The hybrid's gaps of these glasses can miss those of real films by about 2 eV either way. Silica's is 9.9 eV against a measured 8.9 (Afanas'ev and Stesmans, 2000)."], "this_stack": {"electron_barrier_ev": 4.716, "hole_barrier_ev": 3.532, "r2scan_gap_at_one_k_point_ev": 0.253}, "mean_of_all_stacks": {"electron_barrier_ev": 3.928, "hole_barrier_ev": 4.32, "percent_with_a_gap": 50.0}, "partly_crystallised": false, "strongest_bragg_peak_of_the_cations": 0.171, "mean_atom_of_the_channel_faces": {"bonds_to_insulator_anions": 2.062, "bonds_to_insulator_cations": 0.062, "bonds_along_the_face": 0.0, "share_with_under_four_bonds": 0.0}, "largest_force_left_ev_angstrom": 0.098, "quench_ps": 13.8, "structure_from_learned_potential": {"lattice_angstrom": [[11.229, 0.0, 0.0], [0.0, 11.229, 0.0], [0.0, 0.0, 33.521]], "sites_fractional": [["Ge", 0.9835, 0.9857, 0.413], ["Ge", 0.267, 0.2859, 0.4174], ["Ge", 0.981, 0.5056, 0.4214], ["Ge", 0.276, 0.7647, 0.4079], ["Ge", 0.4812, 0.9899, 0.4136], ["Ge", 0.7785, 0.2815, 0.4176], ["Ge", 0.4899, 0.4762, 0.4146], ["Ge", 0.7947, 0.7778, 0.4178], ["Ge", 0.3667, 0.132, 0.3758], ["Ge", 0.3834, 0.6147, 0.3719], ["Ge", 0.8637, 0.1233, 0.3752], ["Ge", 0.8741, 0.6264, 0.3738], ["Si", 0.1217, 0.3914, 0.3784], ["Si", 0.1299, 0.8823, 0.373], ["Si", 0.633, 0.3757, 0.3745], ["Si", 0.6229, 0.8557, 0.3853], ["Si", 0.2505, 0.0044, 0.3338], ["Si", 0.2456, 0.4992, 0.3345], ["Si", 0.7388, 0.9938, 0.3364], ["Si", 0.7491, 0.5021, 0.3343], ["Ge", 0.0031, 0.2525, 0.3373], ["Ge", 0.0045, 0.752, 0.3344], ["Ge", 0.5035, 0.2509, 0.3353], ["Ge", 0.5069, 0.753, 0.3346], ["Ge", 0.1264, 0.1236, 0.2931], ["Ge", 0.3736, 0.3764, 0.2931], ["Ge", 0.1264, 0.6236, 0.2931], ["Ge", 0.3736, 0.8764, 0.2931], ["Ge", 0.6264, 0.1236, 0.2931], ["Ge", 0.8736, 0.3764, 0.2931], ["Ge", 0.6264, 0.6236, 0.2931], ["Ge", 0.8736, 0.8764, 0.2931], ["Ge", 0.0014, 0.9986, 0.2503], ["Ge", 0.2486, 0.2514, 0.2503], ["Ge", 0.0014, 0.4986, 0.2503], ["Ge", 0.2486, 0.7514, 0.2503], ["Ge", 0.5014, 0.9986, 0.2503], ["Ge", 0.7486, 0.2514, 0.2503], ["Ge", 0.5014, 0.4986, 0.2503], ["Ge", 0.7486, 0.7514, 0.2503], ["Ge", 0.3736, 0.1236, 0.2084], ["Ge", 0.3736, 0.6236, 0.2084], ["Ge", 0.8736, 0.1236, 0.2084], ["Ge", 0.8736, 0.6236, 0.2084], ["Si", 0.1264, 0.3764, 0.2084], ["Si", 0.1264, 0.8764, 0.2084], ["Si", 0.6264, 0.3764, 0.2084], ["Si", 0.6264, 0.8764, 0.2084], ["Si", 0.2486, 0.9986, 0.1675], ["Si", 0.2486, 0.4986, 0.1675], ["Si", 0.7486, 0.9986, 0.1675], ["Si", 0.7486, 0.4986, 0.1675], ["Ge", 0.0014, 0.2514, 0.1675], ["Ge", 0.0014, 0.7514, 0.1675], ["Ge", 0.5014, 0.2514, 0.1675], ["Ge", 0.5014, 0.7514, 0.1675], ["Ge", 0.1264, 0.1236, 0.1256], ["Ge", 0.3736, 0.3764, 0.1256], ["Ge", 0.1264, 0.6236, 0.1256], ["Ge", 0.3736, 0.8764, 0.1256], ["Ge", 0.6264, 0.1236, 0.1256], ["Ge", 0.8736, 0.3764, 0.1256], ["Ge", 0.6264, 0.6236, 0.1256], ["Ge", 0.8736, 0.8764, 0.1256], ["Ge", 0.9948, 0.0011, 0.0799], ["Ge", 0.2403, 0.2568, 0.0837], ["Ge", 0.0001, 0.5078, 0.0809], ["Ge", 0.2526, 0.7438, 0.0799], ["Ge", 0.4994, 0.9945, 0.0818], ["Ge", 0.7476, 0.2537, 0.0834], ["Ge", 0.5046, 0.4972, 0.0827], ["Ge", 0.7441, 0.7604, 0.081], ["Ge", 0.3579, 0.1186, 0.0462], ["Ge", 0.386, 0.6092, 0.0359], ["Ge", 0.8562, 0.1301, 0.0375], ["Ge", 0.8644, 0.6326, 0.0382], ["Si", 0.1313, 0.387, 0.0393], ["Si", 0.1164, 0.8646, 0.0406], ["Si", 0.6303, 0.3779, 0.0405], ["Si", 0.6251, 0.882, 0.0349], ["Si", 0.244, 0.9892, 0.0056], ["Si", 0.2932, 0.4514, 0.9953], ["Si", 0.6955, 0.0494, 0.9941], ["Si", 0.7286, 0.4588, 0.982], ["Ge", 0.9658, 0.298, 0.0034], ["Ge", 0.9841, 0.7579, 0.9917], ["Ge", 0.4898, 0.2468, 0.0106], ["Ge", 0.5564, 0.6992, 0.9958], ["O", 0.3502, 0.3563, 0.6022], ["O", 0.7417, 0.4111, 0.577], ["Al", 0.5553, 0.9454, 0.8001], ["O", 0.8565, 0.0755, 0.6178], ["P", 0.8141, 0.9973, 0.8341], ["O", 0.2347, 0.7319, 0.9414], ["O", 0.2768, 0.011, 0.7608], ["P", 0.7271, 0.4257, 0.7437], ["O", 0.1491, 0.0649, 0.9772], ["O", 0.9665, 0.3199, 0.8102], ["O", 0.913, 0.6389, 0.901], ["P", 0.71, 0.6528, 0.8555], ["O", 0.6743, 0.4996, 0.7775], ["O", 0.0299, 0.5999, 0.4596], ["O", 0.8706, 0.4238, 0.9897], ["O", 0.9583, 0.8737, 0.6283], ["O", 0.0475, 0.4441, 0.6732], ["P", 0.5947, 0.6988, 0.6759], ["O", 0.788, 0.1115, 0.6927], ["O", 0.9981, 0.178, 0.6797], ["Al", 0.5417, 0.5453, 0.798], ["O", 0.0015, 0.0615, 0.9207], ["P", 0.1431, 0.1204, 0.475], ["O", 0.4646, 0.6104, 0.7583], ["O", 0.7024, 0.9564, 0.8121], ["Al", 0.9754, 0.7995, 0.7985], ["O", 0.6956, 0.4103, 0.939], ["O", 0.5429, 0.7199, 0.4983], ["O", 0.3913, 0.3605, 0.6752], ["Al", 0.1926, 0.9914, 0.8082], ["O", 0.4876, 0.7551, 0.7014], ["O", 0.4232, 0.0852, 0.5503], ["P", 0.4769, 0.1007, 0.6696], ["O", 0.2404, 0.0363, 0.4602], ["O", 0.3458, 0.9081, 0.9859], ["O", 0.0392, 0.2519, 0.9567], ["O", 0.795, 0.7238, 0.832], ["O", 0.7715, 0.2997, 0.6416], ["O", 0.4935, 0.0647, 0.7741], ["O", 0.1096, 0.8806, 0.7808], ["O", 0.664, 0.6968, 0.8967], ["Al", 0.0074, 0.8421, 0.677], ["O", 0.957, 0.9593, 0.5625], ["P", 0.4492, 0.7402, 0.7464], ["Al", 0.0468, 0.3045, 0.6538], ["O", 0.3696, 0.8822, 0.4305], ["O", 0.5584, 0.7356, 0.42], ["Al", 0.3608, 0.8238, 0.9435], ["Al", 0.2216, 0.2306, 0.8669], ["O", 0.6057, 0.7739, 0.6391], ["P", 0.3771, 0.9564, 0.5561], ["O", 0.7047, 0.699, 0.7022], ["O", 0.9251, 0.8522, 0.4342], ["O", 0.5863, 0.3292, 0.8719], ["Al", 0.8783, 0.9607, 0.9257], ["O", 0.7426, 0.0093, 0.4486], ["O", 0.1162, 0.1089, 0.5188], ["O", 0.2961, 0.6303, 0.5876], ["Al", 0.8509, 0.656, 0.7202], ["Al", 0.5981, 0.9165, 0.6136], ["O", 0.6866, 0.6019, 0.9857], ["P", 0.6631, 0.0927, 0.4706], ["O", 0.0276, 0.093, 0.4505], ["O", 0.2423, 0.508, 0.9519], ["O", 0.9489, 0.9658, 0.7026], ["O", 0.5302, 0.8206, 0.7703], ["O", 0.6576, 0.0849, 0.5157], ["O", 0.6299, 0.0807, 0.6034], ["P", 0.8343, 0.3886, 0.6149], ["O", 0.9567, 0.335, 0.6058], ["O", 0.1309, 0.593, 0.8957], ["O", 0.5293, 0.0766, 0.4555], ["O", 0.3199, 0.7724, 0.7483], ["O", 0.6276, 0.3967, 0.7138], ["O", 0.3873, 0.3478, 0.9825], ["Al", 0.2047, 0.8739, 0.7383], ["O", 0.7564, 0.8908, 0.5943], ["O", 0.7385, 0.6952, 0.4599], ["P", 0.3773, 0.1207, 0.7569], ["O", 0.0783, 0.591, 0.6048], ["O", 0.5783, 0.649, 0.8353], ["P", 0.4662, 0.3929, 0.8651], ["P", 0.5978, 0.6784, 0.4617], ["Al", 0.2715, 0.8881, 0.4782], ["Al", 0.9909, 0.5642, 0.6488], ["Al", 0.8716, 0.2195, 0.7861], ["O", 0.3592, 0.3106, 0.8715], ["O", 0.8467, 0.5148, 0.6307], ["O", 0.5056, 0.9764, 0.6564], ["Al", 0.729, 0.1458, 0.6444], ["O", 0.1851, 0.2476, 0.4629], ["O", 0.5844, 0.1804, 0.673], ["O", 0.2655, 0.8882, 0.8394], ["O", 0.945, 0.8426, 0.9512], ["O", 0.1987, 0.2666, 0.6466], ["O", 0.3761, 0.8951, 0.515], ["O", 0.7711, 0.308, 0.7602], ["Al", 0.5113, 0.6556, 0.8944], ["O", 0.8826, 0.3866, 0.4372], ["O", 0.3903, 0.1647, 0.6374], ["O", 0.9229, 0.9376, 0.8163], ["O", 0.2122, 0.4709, 0.5528], ["O", 0.5757, 0.2837, 0.5547], ["O", 0.2012, 0.1639, 0.9145], ["O", 0.5728, 0.3753, 0.6237], ["O", 0.8731, 0.3397, 0.8789], ["Al", 0.1028, 0.7092, 0.4887], ["Al", 0.5726, 0.1286, 0.5579], ["O", 0.519, 0.4922, 0.5639], ["Al", 0.54, 0.4197, 0.6727], ["O", 0.2341, 0.7361, 0.4585], ["O", 0.3834, 0.3775, 0.4363], ["O", 0.0619, 0.6247, 0.9692], ["P", 0.9176, 0.0971, 0.7054], ["O", 0.9938, 0.5067, 0.8448], ["O", 0.573, 0.5394, 0.4547], ["O", 0.3968, 0.0952, 0.707], ["P", 0.006, 0.624, 0.871], ["O", 0.9363, 0.1333, 0.7493], ["O", 0.4591, 0.4343, 0.8212], ["O", 0.1983, 0.1283, 0.83], ["O", 0.5495, 0.5749, 0.6651], ["O", 0.3931, 0.7426, 0.8751], ["P", 0.1655, 0.6174, 0.9399], ["O", 0.4685, 0.8926, 0.5821], ["O", 0.8096, 0.9695, 0.8787], ["O", 0.9165, 0.7311, 0.7578], ["O", 0.6967, 0.2268, 0.46], ["O", 0.4831, 0.9301, 0.8456], ["O", 0.7616, 0.0097, 0.955], ["O", 0.0397, 0.7177, 0.8407], ["O", 0.1199, 0.6676, 0.538], ["O", 0.5892, 0.1441, 0.9838], ["P", 0.3287, 0.2927, 0.6414], ["P", 0.5997, 0.3923, 0.5802], ["O", 0.098, 0.3298, 0.8701], ["O", 0.7383, 0.5189, 0.8587], ["O", 0.1522, 0.8476, 0.6922], ["Al", 0.1027, 0.9654, 0.5442], ["Al", 0.7245, 0.3938, 0.8887], ["O", 0.2445, 0.9584, 0.5698], ["P", 0.1706, 0.5908, 0.5717], ["P", 0.0967, 0.1354, 0.9409], ["Al", 0.3613, 0.4887, 0.5749], ["O", 0.121, 0.8687, 0.5013], ["O", 0.4841, 0.7224, 0.9466], ["O", 0.4622, 0.5046, 0.8926], ["O", 0.8229, 0.1323, 0.8263], ["P", 0.9802, 0.3676, 0.8522], ["O", 0.8265, 0.499, 0.7244], ["O", 0.9507, 0.6884, 0.6789], ["P", 0.8783, 0.9501, 0.6013], ["P", 0.3744, 0.8762, 0.8654], ["O", 0.3582, 0.9339, 0.9066]]}, "structure_after_r2scan": {"lattice_angstrom": [[11.229, 0.0, 0.0], [0.0, 11.229, 0.0], [0.0, 0.0, 33.521]], "sites_fractional": [["Ge", 0.9882, 0.9814, 0.4145], ["Ge", 0.2736, 0.2775, 0.4187], ["Ge", 0.9861, 0.4941, 0.4229], ["Ge", 0.279, 0.7576, 0.4077], ["Ge", 0.4853, 0.9805, 0.4141], ["Ge", 0.7805, 0.2736, 0.4189], ["Ge", 0.4917, 0.4714, 0.4144], ["Ge", 0.8027, 0.7762, 0.4188], ["Ge", 0.3722, 0.1252, 0.3767], ["Ge", 0.3836, 0.6094, 0.3712], ["Ge", 0.8648, 0.116, 0.3761], ["Ge", 0.8802, 0.6207, 0.3758], ["Si", 0.1258, 0.382, 0.38], ["Si", 0.134, 0.8798, 0.3739], ["Si", 0.6368, 0.3717, 0.3754], ["Si", 0.6265, 0.8471, 0.3868], ["Si", 0.2512, 0.0036, 0.3337], ["Si", 0.2432, 0.4951, 0.3345], ["Si", 0.7357, 0.9889, 0.3368], ["Si", 0.7503, 0.502, 0.3348], ["Ge", 0.0015, 0.2489, 0.3376], ["Ge", 0.0051, 0.7512, 0.3347], ["Ge", 0.5043, 0.2501, 0.3352], ["Ge", 0.507, 0.7529, 0.3344], ["Ge", 0.1264, 0.1236, 0.2931], ["Ge", 0.3736, 0.3764, 0.2931], ["Ge", 0.1264, 0.6236, 0.2931], ["Ge", 0.3736, 0.8764, 0.2931], ["Ge", 0.6264, 0.1236, 0.2931], ["Ge", 0.8736, 0.3764, 0.2931], ["Ge", 0.6264, 0.6236, 0.2931], ["Ge", 0.8736, 0.8764, 0.2931], ["Ge", 0.0014, 0.9986, 0.2503], ["Ge", 0.2486, 0.2514, 0.2503], ["Ge", 0.0014, 0.4986, 0.2503], ["Ge", 0.2486, 0.7514, 0.2503], ["Ge", 0.5014, 0.9986, 0.2503], ["Ge", 0.7486, 0.2514, 0.2503], ["Ge", 0.5014, 0.4986, 0.2503], ["Ge", 0.7486, 0.7514, 0.2503], ["Ge", 0.3736, 0.1236, 0.2084], ["Ge", 0.3736, 0.6236, 0.2084], ["Ge", 0.8736, 0.1236, 0.2084], ["Ge", 0.8736, 0.6236, 0.2084], ["Si", 0.1264, 0.3764, 0.2084], ["Si", 0.1264, 0.8764, 0.2084], ["Si", 0.6264, 0.3764, 0.2084], ["Si", 0.6264, 0.8764, 0.2084], ["Si", 0.2486, 0.9986, 0.1675], ["Si", 0.2486, 0.4986, 0.1675], ["Si", 0.7486, 0.9986, 0.1675], ["Si", 0.7486, 0.4986, 0.1675], ["Ge", 0.0014, 0.2514, 0.1675], ["Ge", 0.0014, 0.7514, 0.1675], ["Ge", 0.5014, 0.2514, 0.1675], ["Ge", 0.5014, 0.7514, 0.1675], ["Ge", 0.1264, 0.1236, 0.1256], ["Ge", 0.3736, 0.3764, 0.1256], ["Ge", 0.1264, 0.6236, 0.1256], ["Ge", 0.3736, 0.8764, 0.1256], ["Ge", 0.6264, 0.1236, 0.1256], ["Ge", 0.8736, 0.3764, 0.1256], ["Ge", 0.6264, 0.6236, 0.1256], ["Ge", 0.8736, 0.8764, 0.1256], ["Ge", 0.9956, 0.0002, 0.0805], ["Ge", 0.2427, 0.2539, 0.0843], ["Ge", 0.0031, 0.5038, 0.0819], ["Ge", 0.2539, 0.7424, 0.0807], ["Ge", 0.4999, 0.9928, 0.0822], ["Ge", 0.7495, 0.2504, 0.084], ["Ge", 0.5041, 0.4964, 0.0836], ["Ge", 0.7418, 0.7611, 0.0817], ["Ge", 0.357, 0.1136, 0.046], ["Ge", 0.3852, 0.61, 0.0371], ["Ge", 0.8594, 0.1271, 0.0375], ["Ge", 0.8779, 0.6421, 0.0421], ["Si", 0.1338, 0.3843, 0.0402], ["Si", 0.119, 0.8636, 0.0419], ["Si", 0.6273, 0.3728, 0.043], ["Si", 0.6252, 0.8816, 0.0348], ["Si", 0.2446, 0.9851, 0.005], ["Si", 0.2948, 0.4525, 0.9979], ["Si", 0.6997, 0.0472, 0.995], ["Si", 0.7285, 0.456, 0.9866], ["Ge", 0.9678, 0.2964, 0.0061], ["Ge", 0.9914, 0.7556, 0.9928], ["Ge", 0.4905, 0.2432, 0.0128], ["Ge", 0.5553, 0.6985, 0.9986], ["O", 0.3736, 0.3236, 0.6023], ["O", 0.7613, 0.3918, 0.5791], ["Al", 0.5727, 0.9289, 0.8009], ["O", 0.8733, 0.0484, 0.6206], ["P", 0.8301, 0.986, 0.8342], ["O", 0.2338, 0.7312, 0.9439], ["O", 0.2787, 0.0103, 0.7593], ["P", 0.734, 0.4059, 0.7469], ["O", 0.1438, 0.0673, 0.9809], ["O", 0.9721, 0.315, 0.8117], ["O", 0.9205, 0.6441, 0.902], ["P", 0.709, 0.6428, 0.8585], ["O", 0.6747, 0.4754, 0.7809], ["O", 0.0322, 0.5859, 0.4625], ["O", 0.8702, 0.4269, 0.9979], ["O", 0.9679, 0.846, 0.631], ["O", 0.0646, 0.4191, 0.6752], ["P", 0.6113, 0.6778, 0.6761], ["O", 0.806, 0.0885, 0.6944], ["O", 0.017, 0.1552, 0.6808], ["Al", 0.5442, 0.5297, 0.8002], ["O", 0.9991, 0.0587, 0.9238], ["P", 0.1502, 0.1047, 0.4756], ["O", 0.4722, 0.6, 0.7605], ["O", 0.719, 0.9573, 0.8102], ["Al", 0.9944, 0.7891, 0.7971], ["O", 0.7053, 0.4083, 0.9429], ["O", 0.5382, 0.7267, 0.4933], ["O", 0.4084, 0.3342, 0.6757], ["Al", 0.2054, 0.9853, 0.8076], ["O", 0.5076, 0.7391, 0.7022], ["O", 0.4367, 0.0719, 0.555], ["P", 0.4974, 0.0708, 0.67], ["O", 0.2375, 0.0145, 0.4583], ["O", 0.3432, 0.9072, 0.9829], ["O", 0.0362, 0.2521, 0.9583], ["O", 0.7877, 0.7171, 0.8342], ["O", 0.7893, 0.2743, 0.6427], ["O", 0.4908, 0.0445, 0.7801], ["O", 0.1274, 0.8683, 0.7814], ["O", 0.6638, 0.6846, 0.9002], ["Al", 0.0231, 0.8186, 0.6789], ["O", 0.9768, 0.9372, 0.5656], ["P", 0.4698, 0.7299, 0.7471], ["Al", 0.0649, 0.2815, 0.6544], ["O", 0.3776, 0.8684, 0.4317], ["O", 0.5697, 0.727, 0.4166], ["Al", 0.3651, 0.8178, 0.9408], ["Al", 0.2236, 0.221, 0.8691], ["O", 0.6233, 0.7495, 0.6387], ["P", 0.3903, 0.9427, 0.5574], ["O", 0.7218, 0.6775, 0.7022], ["O", 0.9344, 0.8468, 0.4367], ["O", 0.5888, 0.3213, 0.8771], ["Al", 0.8773, 0.9566, 0.9264], ["O", 0.7438, 0.9988, 0.4471], ["O", 0.132, 0.0892, 0.52], ["O", 0.3147, 0.5994, 0.5896], ["Al", 0.8661, 0.6349, 0.7217], ["Al", 0.6157, 0.8919, 0.6121], ["O", 0.6888, 0.5992, 0.9933], ["P", 0.6663, 0.081, 0.4705], ["O", 0.0293, 0.0871, 0.4533], ["O", 0.2448, 0.5071, 0.9544], ["O", 0.9695, 0.9449, 0.7058], ["O", 0.5587, 0.8022, 0.7712], ["O", 0.6658, 0.0647, 0.5155], ["O", 0.6489, 0.0579, 0.6039], ["P", 0.852, 0.3653, 0.6168], ["O", 0.9743, 0.3124, 0.607], ["O", 0.1347, 0.587, 0.8975], ["O", 0.5314, 0.0675, 0.4566], ["O", 0.3455, 0.777, 0.7503], ["O", 0.6397, 0.3769, 0.7155], ["O", 0.3887, 0.3485, 0.9862], ["Al", 0.2212, 0.8643, 0.7383], ["O", 0.7731, 0.8668, 0.5938], ["O", 0.7421, 0.693, 0.4609], ["P", 0.3922, 0.1051, 0.7542], ["O", 0.0965, 0.5654, 0.6063], ["O", 0.5747, 0.6314, 0.8396], ["P", 0.4674, 0.382, 0.8692], ["P", 0.6026, 0.6757, 0.4598], ["Al", 0.2798, 0.8715, 0.4785], ["Al", 0.0105, 0.5399, 0.6506], ["Al", 0.8879, 0.2059, 0.7867], ["O", 0.3622, 0.2978, 0.876], ["O", 0.8643, 0.4895, 0.6343], ["O", 0.5272, 0.9486, 0.6553], ["Al", 0.7467, 0.1208, 0.6453], ["O", 0.1988, 0.2306, 0.465], ["O", 0.6019, 0.1533, 0.6744], ["O", 0.2944, 0.8866, 0.8363], ["O", 0.9406, 0.8419, 0.9548], ["O", 0.2163, 0.2429, 0.6469], ["O", 0.3837, 0.8928, 0.5151], ["O", 0.7769, 0.2876, 0.7636], ["Al", 0.5119, 0.6427, 0.8962], ["O", 0.8844, 0.3779, 0.4389], ["O", 0.4041, 0.1343, 0.6407], ["O", 0.9373, 0.9202, 0.8181], ["O", 0.2281, 0.4401, 0.5554], ["O", 0.5982, 0.262, 0.557], ["O", 0.2002, 0.1587, 0.9175], ["O", 0.5933, 0.3563, 0.6257], ["O", 0.8764, 0.3301, 0.8809], ["Al", 0.1149, 0.6898, 0.4906], ["Al", 0.589, 0.108, 0.559], ["O", 0.5365, 0.4693, 0.5654], ["Al", 0.5541, 0.4, 0.6738], ["O", 0.2398, 0.7217, 0.4582], ["O", 0.3872, 0.3729, 0.4376], ["O", 0.0628, 0.6212, 0.9706], ["P", 0.936, 0.0764, 0.7068], ["O", 0.9944, 0.4989, 0.8481], ["O", 0.5765, 0.5378, 0.4541], ["O", 0.4252, 0.0496, 0.7089], ["P", 0.0107, 0.6192, 0.8719], ["O", 0.9533, 0.1181, 0.7505], ["O", 0.4602, 0.423, 0.8254], ["O", 0.2005, 0.1162, 0.8331], ["O", 0.561, 0.5548, 0.6675], ["O", 0.3932, 0.7388, 0.8817], ["P", 0.1676, 0.6151, 0.9413], ["O", 0.4842, 0.8727, 0.581], ["O", 0.8167, 0.957, 0.8787], ["O", 0.9279, 0.7146, 0.7594], ["O", 0.7007, 0.2156, 0.4618], ["O", 0.5138, 0.9008, 0.8485], ["O", 0.7597, 0.0089, 0.9546], ["O", 0.0494, 0.7069, 0.8405], ["O", 0.1422, 0.639, 0.5388], ["O", 0.5935, 0.1433, 0.9869], ["P", 0.347, 0.2648, 0.642], ["P", 0.6193, 0.3715, 0.5819], ["O", 0.1006, 0.3215, 0.8724], ["O", 0.744, 0.511, 0.8624], ["O", 0.1688, 0.825, 0.6933], ["Al", 0.1203, 0.9472, 0.5461], ["Al", 0.7288, 0.3859, 0.8919], ["O", 0.2599, 0.9408, 0.5733], ["P", 0.1892, 0.5625, 0.573], ["P", 0.0936, 0.1344, 0.9433], ["Al", 0.3784, 0.4584, 0.5757], ["O", 0.1349, 0.8468, 0.5051], ["O", 0.4858, 0.7134, 0.9495], ["O", 0.4601, 0.4931, 0.8971], ["O", 0.8505, 0.1202, 0.8286], ["P", 0.9831, 0.3591, 0.854], ["O", 0.8361, 0.4809, 0.7304], ["O", 0.9701, 0.6633, 0.6816], ["P", 0.8943, 0.9247, 0.6028], ["P", 0.3934, 0.8706, 0.8659], ["O", 0.3724, 0.936, 0.9056]]}, "definitions": "The barrier for holes is the channel's valence edge less the insulator's, and that for electrons is the insulator's conduction edge less the channel's. By our own rule, the glass's valence edge passes over one filled level for every 20 anions, which in oxides usually puts it 0.2 to 0.7 eV under the highest, and with nitrogen can put it further. Its conduction edge passes over up to as many empty levels that are spread over fewer than ten atoms.", "run_times": ["r²SCAN and HSE06 on the channel's crystal in our DFT code (8 atoms): 227 s on 16 vCPUs (AMD EPYC).", "melt, quench and vibrations of the glass with PET-MAD, 6 runs (114 atoms): 1,860 to 2,666 s each on 4 vCPUs (AMD EPYC, Intel Xeon).", "r²SCAN relaxation of the glass in our DFT code, 6 runs (114 atoms): 264 to 468 s each on 16 vCPUs (AMD EPYC, Intel Xeon).", "levels of the glass in our DFT code, once with HSE06 and twice with dielectric-dependent PBE0, 6 runs (114 atoms): 201 to 422 s each on 16 vCPUs (AMD EPYC).", "melt and quench of the insulator on the channel with PET-MAD, 10 runs (242 atoms): 917 to 1,650 s each on 16 vCPUs (AMD EPYC).", "r²SCAN relaxation of the stack in our DFT code, 10 runs (242 atoms): 209 to 518 s each on 16 vCPUs (AMD EPYC, Intel Xeon)."]}